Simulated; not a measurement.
{"reaction": "Mo(NtBu)2(OiPr)2 → Mo(NtBu)2(OiPr) + OiPr", "what": "Loss of OiPr from bis(tert-butylimido)diisopropoxomolybdenum as a radical, in the gas", "ligands": {"NtBu": "tert-butylimido", "OiPr": "isopropoxo"}, "about": "Each species is calculated as one uncharged molecule in vacuum, in its lowest form found, whatever its form in a real solid, liquid or vapour. Molecules are chosen to fill series, and some have never been made.", "series": ["Loss of X from Mo(NtBu)2X2 as a radical, in the gas"], "method": {"program": "The DFT code, in Gaussian basis sets, with all electrons and scalar relativity (X2C).", "structures": "Shapes, conformers and spins were searched with the learned potential OrbMol-v2. The lowest few of each spin were then relaxed in PBE0-D3(BJ), which also gave the harmonic vibrations. That used x2c-TZVPPall on C and H, and the energies' basis on other atoms.", "energies": "Single points on those structures, each with a search for lower electronic states, in x2c-TZVPPall (quadruple zeta from K on) with added diffuse functions, and with no counterpoise correction. Open shells are unrestricted, and so is a singlet where that lowers it. Each species has the spin that is lowest in ωB97M-V, which is the main method. ωB97M(2) is a double hybrid. Its second-order term can fail badly for a partly filled d shell, above all in the first row.", "thermal_terms": "An ideal gas at 1 bar, of rigid rotors with PBE0-D3(BJ)'s unscaled harmonic vibrations. The entropy of modes under about 100 cm⁻¹ is damped by Grimme's formula. Only one conformer counts, so entropies and free energies of floppy molecules are rough. All the methods share these terms, and the spin–orbit shift.", "charges_and_bond_orders": "Intrinsic charges and spin populations come from the DFT code's own form of intrinsic atomic orbitals, and bond orders are Wiberg–Mayer indices in similar orbitals.", "spin_orbit_coupling": "Its shift is that of self-consistent two-component PBE0, in a triple-zeta basis with spin–orbit core potentials on heavy atoms. A light degenerate radical has its first-order lowering instead, and a free F, Cl or Br atom has its hydride's shift plus that lowering (an atom's from the DFT code's built-in PBE atom)."}, "check_against_measurements": "This reaction counts as unchecked, as the check had too few cases like it. On 30 measured transition metals' bond enthalpies (nearly all to F, Cl or methyl, and none of them to Zr or Hf), ωB97M-V is off by a mean of 18 kJ/mol (4.8%), and passes the marks that were set beforehand.", "check_of_the_search": "Of 139 random reactions that were searched again, with 2.5 times the effort and other random starts, 0 of 263 species and 2 of 32 saddles came out over 4 kJ/mol lower. The largest fall in a barrier was 41 kJ/mol (13%). The reaction enthalpies moved by a mean of 0.1 kJ/mol (0.04%). That leaves out 1 whose repeat hadn't ended.", "products_less_reactants": {"enthalpy_at_298_K_kJ_per_mol": {"ωB97M-V": 379.9, "PBE0-D3(BJ)": 378.0, "r²SCAN-D4": 383.7, "ωB97M(2)": 396.9}, "agreement": "The 4 values agree on its sign. They span 19 kJ/mol, or 5% of ωB97M-V's.", "its_parts_kJ_per_mol": {"ωB97M-V electronic energy": 390.8, "spin–orbit shift": -0.1, "PBE0-D3(BJ) zero-point energy": -11.2, "heating to 298 K": 0.5}, "PBE0-D3(BJ)_entropy_at_298_K_J_per_mol_K": 212, "ωB97M-V_Gibbs_energy_at_1_bar_kJ_per_mol": {"298 K": 317, "500 K": 271, "700 K": 226}, "D3(BJ)_dispersion's_part_of_PBE0's_value_kJ_per_mol": 22.1}, "the_broken_bond_in_PBE0-D3(BJ)": {"ligand": "OiPr", "distances_Å": {"Mo–O": 1.887}, "bond_order": 0.81, "relaxed_force_constant_N_per_m": 357, "ligand's_intrinsic_charge_e": -0.39, "ligand's_Bader_charge_e": -0.56, "electronic_energy_to_part_the_unrelaxed_fragments_kJ_per_mol": 414, "their_relaxation_afterwards_kJ_per_mol": {"the rest": -20, "the ligand": -5}}, "ceilings_on_the_rate": {"method": "A rough ceiling, as no path was searched: the equilibrium constant, times the rate at which the two products would rejoin if every collision of hard spheres 5 Å across did so, and at most kT/h. A barrier to rejoining, a change of spin or the need to line up makes the real rate lower, perhaps by powers of ten. It's the forward rate alone, in the high-pressure limit, so a small molecule at a reactor's pressure can be far slower, and a surface far faster. The rates aren't checked against measurements, and an error of 10 kJ/mol changes one 8-fold at 300 °C. The methods share their entropies, whose error can be tenfold too, and isn't in the spread.", "200 °C": {"log10_of_the_rate_per_s": {"ωB97M-V": -20.9, "PBE0-D3(BJ)": -20.7, "r²SCAN-D4": -21.3, "ωB97M(2)": -22.8}, "spread_across_methods_in_powers_of_ten": 2.1, "in_ωB97M-V": {"set_by": "the products' parting", "ΔH_kJ_per_mol": 378, "log10_of_the_prefactor_of_exp(−ΔH/RT)_per_s": 20.9}}, "300 °C": {"log10_of_the_rate_per_s": {"ωB97M-V": -13.5, "PBE0-D3(BJ)": -13.4, "r²SCAN-D4": -13.9, "ωB97M(2)": -15.1}, "spread_across_methods_in_powers_of_ten": 1.7, "in_ωB97M-V": {"set_by": "the products' parting", "ΔH_kJ_per_mol": 377, "log10_of_the_prefactor_of_exp(−ΔH/RT)_per_s": 20.8}}, "400 °C": {"log10_of_the_rate_per_s": {"ωB97M-V": -8.4, "PBE0-D3(BJ)": -8.2, "r²SCAN-D4": -8.7, "ωB97M(2)": -9.7}, "spread_across_methods_in_powers_of_ten": 1.5, "in_ωB97M-V": {"set_by": "the products' parting", "ΔH_kJ_per_mol": 376, "log10_of_the_prefactor_of_exp(−ΔH/RT)_per_s": 20.8}}}, "species": [{"species": "Mo(NtBu)2(OiPr)2", "name": "bis(tert-butylimido)diisopropoxomolybdenum", "formula": "C14H32MoN2O2", "spin": "singlet", "starts_relaxed": {"by the learned potential": 48, "by DFT, until clearly higher": 2}, "in_PBE0-D3(BJ)": {"bonds_to_the_centre": [{"ligand": "NtBu", "count": 2, "distances_Å": {"Mo–N": 1.73}, "bond_order": 1.83, "relaxed_force_constant_N_per_m": 671, "ligand's_intrinsic_charge_e": -0.39}, {"ligand": "OiPr", "count": 2, "distances_Å": {"Mo–O": 1.887}, "bond_order": 0.81, "relaxed_force_constant_N_per_m": 357, "ligand's_intrinsic_charge_e": -0.39}], "angles_degrees": {"N–Mo–N": [110], "N–Mo–O": [108, 110], "O–Mo–O": [113]}, "centre's_charge_e": {"intrinsic": 1.54, "Bader": 2.45}, "dipole_moment_D": 1.85, "highest_filled_level_eV": -6.44, "orbital_gap_eV": 5.76, "zero_point_energy_kJ_per_mol": 1180.2, "entropy_at_298_K_J_per_mol_K": 716, "strongest_harmonic_infrared_bands_[cm⁻¹,km/mol]": [[638, 229], [1017, 457], [1155, 415], [1279, 391], [3129, 228]], "atoms_Å": "Mo 0.000 0.000 0.000; C -2.896 -0.443 -2.428; C -2.841 0.486 -1.218; C -2.826 1.945 -1.667; C -4.045 0.233 -0.310; N -1.654 0.194 -0.468; H -2.035 -0.275 -3.077; H -2.882 -1.485 -2.106; H -3.806 -0.267 -3.005; H -1.965 2.139 -2.307; H -2.767 2.609 -0.802; H -3.733 2.185 -2.225; H -4.051 -0.803 0.029; H -4.976 0.434 -0.844; H -4.001 0.881 0.567; C 1.237 3.019 -1.962; C 1.531 1.548 -2.248; C 3.041 1.326 -2.346; C 0.856 1.113 -3.546; N 1.040 0.761 -1.155; H 1.700 3.322 -1.022; H 1.628 3.650 -2.763; H 0.162 3.184 -1.882; H 3.527 1.618 -1.414; H 3.258 0.273 -2.531; H 3.462 1.917 -3.162; H 1.051 0.057 -3.740; H 1.234 1.695 -4.389; H -0.223 1.256 -3.483; C 1.670 -3.860 -0.027; C 1.228 -2.642 -0.811; C 0.442 -3.010 -2.053; O 0.435 -1.836 0.035; H 0.800 -4.444 0.281; H 2.317 -4.495 -0.635; H 2.217 -3.561 0.867; H 2.114 -2.065 -1.109; H -0.457 -3.566 -1.778; H 0.138 -2.111 -2.592; H 1.043 -3.629 -2.724; C -0.502 3.102 1.892; C -0.617 1.690 2.430; C -0.214 1.593 3.886; O 0.214 0.826 1.683; H -0.798 3.135 0.842; H 0.530 3.451 1.970; H -1.144 3.785 2.454; H -1.656 1.351 2.320; H 0.820 1.922 4.012; H -0.857 2.221 4.505; H -0.292 0.563 4.236"}}, {"species": "Mo(NtBu)2(OiPr)", "name": "bis(tert-butylimido)(isopropoxo)molybdenum", "formula": "C11H25MoN2O", "spin": "doublet", "⟨S²⟩_in_ωB97M-V": 0.759, "starts_relaxed": {"by the learned potential": 72, "by DFT, until clearly higher": 2}, "in_PBE0-D3(BJ)": {"bonds_to_the_centre": [{"ligand": "NtBu", "count": 2, "distances_Å": {"Mo–N": 1.734}, "bond_order": 1.87, "relaxed_force_constant_N_per_m": 673, "ligand's_intrinsic_charge_e": -0.39}, {"ligand": "OiPr", "count": 1, "distances_Å": {"Mo–O": 1.89}, "bond_order": 0.8, "relaxed_force_constant_N_per_m": 347, "ligand's_intrinsic_charge_e": -0.41}], "angles_degrees": {"N–Mo–N": [112], "N–Mo–O": [118]}, "centre's_charge_e": {"intrinsic": 1.19, "Bader": 1.97}, "centre's_intrinsic_spin_population": 1.11, "dipole_moment_D": 1.21, "highest_filled_level_eV": -5.77, "orbital_gap_eV": 3.75, "zero_point_energy_kJ_per_mol": 921.0, "entropy_at_298_K_J_per_mol_K": 628, "strongest_harmonic_infrared_bands_[cm⁻¹,km/mol]": [[1018, 147], [1166, 254], [1270, 366], [3045, 109], [3134, 285]], "atoms_Å": "Mo 0.000 0.000 0.000; C 0.801 -2.183 2.946; C -0.472 -1.350 2.799; C -1.695 -2.263 2.738; C -0.597 -0.379 3.972; N -0.389 -0.600 1.580; H 0.900 -2.879 2.112; H 0.776 -2.755 3.876; H 1.679 -1.536 2.959; H -1.788 -2.841 3.660; H -1.614 -2.953 1.898; H -2.602 -1.671 2.607; H -1.490 0.237 3.858; H -0.668 -0.921 4.917; H 0.270 0.281 4.011; C -0.213 -3.622 -0.991; C 0.723 -2.579 -1.595; C 0.600 -2.577 -3.118; C 2.167 -2.864 -1.186; N 0.373 -1.271 -1.118; H 0.033 -4.620 -1.359; H -0.129 -3.620 0.096; H -1.248 -3.399 -1.253; H -0.424 -2.346 -3.416; H 0.867 -3.555 -3.524; H 1.261 -1.826 -3.552; H 2.265 -2.839 -0.099; H 2.838 -2.114 -1.609; H 2.478 -3.848 -1.543; C 3.377 1.456 0.087; C 2.212 2.077 -0.659; C 2.281 1.813 -2.150; O 1.001 1.598 -0.122; H 3.287 1.640 1.158; H 3.389 0.375 -0.078; H 4.326 1.870 -0.260; H 2.218 3.161 -0.485; H 3.202 2.217 -2.573; H 2.251 0.737 -2.340; H 1.435 2.275 -2.661"}}, {"species": "OiPr", "name": "isopropoxyl radical", "formula": "C3H7O", "smiles": "CC(C)[O]", "spin": "doublet", "⟨S²⟩_in_ωB97M-V": 0.754}], "run_times": ["search over shapes, conformers and spins, with the learned potential OrbMol-v2, 3 runs (11 to 51 atoms): 14 to 899 s each on 4 vCPUs (AMD EPYC).", "PBE0-D3(BJ) relaxations and vibrations, in the DFT code (51 atoms): 1,096 s on 32 vCPUs (AMD EPYC).", "single points in four functionals, with PBE0's charges and bond orders, in the DFT code (51 atoms): 382 s on 32 vCPUs (AMD EPYC).", "PBE0-D3(BJ) relaxations and vibrations, in the DFT code (40 atoms): 1,250 s on 16 vCPUs (AMD EPYC).", "single points in four functionals, with PBE0's charges and bond orders, in the DFT code (40 atoms): 414 s on 16 vCPUs (AMD EPYC).", "PBE0-D3(BJ) relaxations and vibrations, in the DFT code (11 atoms): 35 s on 4 vCPUs (AMD EPYC).", "single points in four functionals, with PBE0's charges and bond orders, in the DFT code (11 atoms): 49 s on 4 vCPUs (AMD EPYC).", "PBE0 single points without and with spin–orbit coupling, in the DFT code, 2 runs (40 to 51 atoms): 70 to 274 s each on 16 vCPUs (AMD EPYC).", "PBE0 single points without and with spin–orbit coupling, in the DFT code (11 atoms): 33 s on 4 vCPUs (AMD EPYC).", "PBE0-D3(BJ) single points of the two unrelaxed fragments, in the DFT code (40 atoms): 36 s on 16 vCPUs (AMD EPYC)."]}